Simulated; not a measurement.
{"formula": "La2PtAu", "space_group": "Amm2", "property": "orbital make-up of the electronic states", "method": {"name": "r²SCAN, with Löwdin's projections of the states", "program": "our DFT code", "known_error": "In our tests on 61 crystals, our DFT code and VASP agreed within 0.05 eV on a centre and 1 point on a share nine times in ten, but another choice of orbitals often changes a share by 10 to 60% of itself, and typically moves a centre by 0.1 eV, or by 0.3 for an early metal's d and 0.7 for a metal's p."}, "notes": ["Our DFT code projects the states on free atoms' orbitals, made orthogonal by Löwdin's method, and our own script averages over energy, so counts and shares are approximate.", "A shell's centre is the mean energy of the middle 80% of its filled states, over all its element's atoms, and its marks are the means around their 10% and 90% points. Its count includes its share of the bonds, so a formally empty shell has one too.", "Energies are from the Fermi level, and states are counted down to −12 eV, or −17 for La 5d. A shell may have gaps between its marks, so its centre is a mean and needn't be a level. Weight in a distant band can pull a mark far out, and the centre too.", "Densities of states are of both spins, and are converged to about 5%, except beside narrow peaks and in dips. Those at the Fermi level are averaged over about 0.1 eV, so beside a steep edge they take in its tail.", "The rest of the states lies in shells that aren't named, such as most elements' outer s, or in no orbital, as between the atoms. Most metals' empty p shells aren't projected on, so their neighbours' counts and shares take in part of that weight.", "The d shell of La is wide enough to take in part of the neighbours' states, so its weight in the filled states and at the Fermi level can be too high.", "The f shell of La is empty in the free atom, so its count is mixed in from other states, and its weight in the filled states and at the Fermi level depends much on the projection.", "These states are calculated without spin–orbit coupling, which would split Au 5d and Pt 5d."], "structure": {"cell": {"a": 4.639, "b": 4.003, "c": 11.401}, "sites": [["La", "2a", 0, 0, 0], ["La", "2b", 0.5, 0, 0.2715], ["Pt", "2a", 0, 0, 0.7311], ["Au", "2b", 0.5, 0, 0.5492]], "relaxed_in": "r²SCAN", "starting_structure": "a calculated one from the Open Quantum Materials Database"}, "values": {"filled_shells": {"La 5d": {"electrons_per_atom": 2.1, "centre_eV": -2.4, "lower_mark_eV": -5.4, "upper_mark_eV": -0.2}, "La 4f": {"electrons_per_atom": 0.2, "centre_eV": -2.34, "lower_mark_eV": -5.2, "upper_mark_eV": -0.2}, "Pt 5d": {"electrons_per_atom": 9.0, "centre_eV": -3.18, "lower_mark_eV": -4.1, "upper_mark_eV": -2.6}, "Au 5d": {"electrons_per_atom": 9.5, "centre_eV": -5.26, "lower_mark_eV": -5.6, "upper_mark_eV": -4.4}}, "states_at_the_fermi_level_per_eV_per_atom": 0.82, "mean_states_per_eV_per_atom_in_ranges_from_the_fermi_level": {"−1.5 to 0 eV": 0.49, "−0.3 to 0 eV": 0.82, "0 to 0.3 eV": 0.78, "0 to 1.5 eV": 1.07}, "shares_at_the_fermi_level_percent": {"La 5d": 65, "La 4f": 7, "Pt 5d": 4, "Au 5d": 2, "the rest": 24}, "states_at_the_fermi_level_per_eV_per_atom_of_its_element": {"La 5d": 1.06, "La 4f": 0.11, "Pt 5d": 0.12, "Au 5d": 0.053}}, "ground_state": {"method": "r²SCAN", "program": "our DFT code", "energy_above_hull_meV_per_atom": 13, "magnetic_order": "none"}, "notes_on_the_results": {"notes": ["Within 1.5 eV of the Fermi level the density of states, per eV and atom and averaged over about 0.1 eV, is highest (1.87) at +1.40 eV. Within 1.5 eV of the Fermi level it is lowest (0.10) at the lower end of that range.", "The remaining notes are on the crystal's structure and ground state.", "The crystal lies 13 meV per atom above another structure of this formula, one from our own calculations in space group Pmma."]}, "run_times": {"this_property": ["Our DFT code, r²SCAN single point with density of states (4 atoms, 800 k-points, 4,046-point k-mesh for the density of states): 33 s on 16 vCPUs (AMD EPYC)."]}}